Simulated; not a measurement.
{"formula": "Ba2Pt2In", "space_group": "C2/c", "property": "Bader charges", "method": {"name": "r²SCAN, with Bader's analysis of the density", "program": "our DFT code", "known_error": "In our tests on over 100 crystals, our DFT code's and VASP's mean charges of an element differed by 0.01 e in the median, and by about 0.3 e at most, in perchlorates, where our DFT code's match a calculation with all the electrons."}, "notes": ["A Bader charge is not an oxidation state: in a salt it's usually smaller, and in an alloy it also counts how the atoms share the space.", "Our own script averages the atoms' charges, and gives any maximum of the density on a bond between two like atoms of a non-metal or metalloid to those atoms.", "Electrons between the atoms, as in an electride, count as an atom's unless the density has a maximum there.", "The values leave out spin–orbit coupling."], "structure": {"cell": {"a": 10.585, "b": 6.315, "c": 8.481, "beta": 102.9}, "sites": [["Ba", "8f", 0.1462, 0.1418, 0.1441], ["Pt", "8f", 0.1381, 0.3627, 0.5014], ["In", "4e", 0, 0.6237, 0.25]], "relaxed_in": "r²SCAN", "starting_structure": "a calculated one, made by putting other elements into a structure from the Materials Project or the Crystallography Open Database and relaxing it with the learned potential PET-OMat"}, "values": {"mean_charges_e": {"Ba": 1.21, "Pt": -1.19, "In": -0.03}, "mean_basin_volumes_Å3": {"Ba": 26.7, "Pt": 28.9, "In": 27.0}}, "ground_state": {"method": "r²SCAN", "program": "our DFT code", "energy_above_hull_meV_per_atom": 5, "magnetic_order": "none"}, "run_times": {"this_property": ["Our DFT code, r²SCAN single point with Bader charges (10 atoms, 320 k-points): 15 s on 16 vCPUs (AMD EPYC)."]}}